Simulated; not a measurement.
{"formula": "K2CmF6", "space_group": "Immm", "property": "orbital make-up of the electronic states", "method": {"name": "r²SCAN, with Löwdin's projections of the states", "program": "our DFT code", "known_error": "In our tests on 61 crystals, our DFT code and VASP agreed within 0.05 eV on a centre and 1 point on a share nine times in ten, but another choice of orbitals often changes a share by 10 to 60% of itself, and typically moves a centre by 0.1 eV, or by 0.3 for an early metal's d and 0.7 for a metal's p."}, "notes": ["Our DFT code projects the states on free atoms' orbitals, made orthogonal by Löwdin's method, and our own script averages over energy, so counts and shares are approximate.", "A shell's centre is the mean energy of the middle 80% of its filled states, over all its element's atoms, and its marks are the means around their 10% and 90% points. Its count includes its share of the bonds, so a formally empty shell has one too.", "What a shell has below the lowest energy that is counted, as in the 2s bands of N, O and F, is left out, so its count can be short.", "Energies are from the valence-band top, and states are counted down to −12 eV, or −17 for K 3p. A shell may have gaps between its marks, so its centre is a mean and needn't be a level. Weight in a distant band can pull a mark far out, and the centre too.", "In reality the 5f states of Cm are much changed by spin–orbit coupling and by correlation, which are left out, so their figures are only a rough guide.", "The shares of the highest filled and the lowest empty state are means over any states that are degenerate with them. Those within 0.3 eV can differ, since a flatter band nearby can outweigh that state.", "The rest of the states lies in shells that aren't named, such as most elements' outer s, or in no orbital, as between the atoms. Most metals' empty p shells aren't projected on, so their neighbours' counts and shares take in part of that weight.", "The d shell of Cm is wide enough to take in part of the neighbours' states, so its weight in the filled states can be too high.", "The remaining notes are on the crystal's structure and ground state.", "Nearly all the compounds of Cm from which the hull is built are copies of like elements' compounds, so a missing competing phase is likelier than usual.", "A partly filled 5f shell has several states in r²SCAN, and a calculation can end in one that is up to 0.1 eV per atom above the lowest, with another gap and another ranking of the magnetic orders.", "The ground state's moments on curium are the spins alone, without the orbital moments that spin–orbit coupling brings. The real moments on curium, and their order, may be quite different, or they may vanish.", "r²SCAN puts the filled 5f levels of curium too high and the empty ones too low, so the real gap may be much wider than r²SCAN's, as it was by 1.5 to 2 eV in our tests of three dioxides.", "r²SCAN can choose the wrong magnetic order, or give one to a crystal that really has none."], "caution": "The crystal's structure or ground state is in some doubt; see the notes after the results.", "values": {"filled_shells": {"K 3p": {"electrons_per_atom": 6.0, "centre_eV": -9.85, "lower_mark_eV": -9.9, "upper_mark_eV": -9.8}, "Cm 6d": {"electrons_per_atom": 1.1, "centre_eV": -3.09, "lower_mark_eV": -3.5, "upper_mark_eV": -2.2}, "Cm 5f": {"electrons_per_atom": 6.7, "centre_eV": -1.51, "lower_mark_eV": -2.9, "upper_mark_eV": -0.3}, "F 2p": {"electrons_per_atom": 5.6, "centre_eV": -2.1, "lower_mark_eV": -3.3, "upper_mark_eV": -1.0}}, "shares_within_0.3_eV_of_the_valence_band_top_percent": {"Cm 5f": 53, "F 2p": 45, "the rest": 2}, "shares_within_0.3_eV_of_the_conduction_band_bottom_percent": {"Cm 5f": 63, "F 2p": 35, "the rest": 2}, "shares_of_the_highest_filled_state_percent": {"Cm 5f": 50, "F 2p": 48, "the rest": 2}, "shares_of_the_lowest_empty_state_percent": {"Cm 5f": 65, "F 2p": 32, "the rest": 2}, "other_spins_edge_below_the_valence_band_top_eV": 0.87, "other_spins_edge_above_the_conduction_band_bottom_eV": 2.9, "top_and_bottom_have_opposite_spins": false}, "structure": {"cell": {"a": 4.027, "b": 6.062, "c": 12.314}, "sites": [["K", "4i", 0, 0, 0.3328], ["Cm", "2a", 0, 0, 0], ["F", "4h", 0, 0.2963, 0.5], ["F", "8l", 0, 0.2177, 0.1413]], "relaxed_in": "r²SCAN", "starting_structure": "a calculated one, made by putting other elements into a structure from the Materials Project or the Crystallography Open Database, with its cell estimated from like compounds, by learned potentials and a fit to DFT's volumes"}, "ground_state": {"method": "r²SCAN", "program": "our DFT code", "energy_above_hull_meV_per_atom": 0, "magnetic_order": "ferromagnetic", "kind_of_order_is_decided_in_this_method": false}, "notes_on_the_results": {"notes": ["The highest energy at which K 3p holds most of the states is −9.72 eV, and the next band begins 6.05 eV above that.", "The remaining notes are on the crystal's structure and ground state.", "The magnetic order is undecided, since the lowest states are too close to rank with confidence.", "The gap depends on the order: in r²SCAN and on the same k-points, another state, with opposed spins and no net moment, has a gap that is 0.05 eV wider."]}, "run_times": {"this_property": ["Our DFT code, r²SCAN single point with density of states (9 atoms, 8×8×8 k-mesh, 15×15×15 k-mesh for the density of states, spin-polarised): 69 s on 16 vCPUs (Intel Xeon)."]}}